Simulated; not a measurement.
{"formula": "Hf4SnGeN2", "space_group": "P-6m2", "property": "orbital make-up of the electronic states", "method": {"name": "r²SCAN, with Löwdin's projections of the states", "program": "our DFT code", "known_error": "In our tests on 61 crystals, our DFT code and VASP agreed within 0.05 eV on a centre and 1 point on a share nine times in ten, but another choice of orbitals often changes a share by 10 to 60% of itself, and typically moves a centre by 0.1 eV, or by 0.3 for an early metal's d and 0.7 for a metal's p."}, "notes": ["Our DFT code projects the states on free atoms' orbitals, made orthogonal by Löwdin's method, and our own script averages over energy, so counts and shares are approximate.", "A shell's centre is the mean energy of the middle 80% of its filled states, over all its element's atoms, and its marks are the means around their 10% and 90% points. Its count includes its share of the bonds, so a formally empty shell has one too.", "What a shell has below the lowest energy that is counted, as in the 2s bands of N, O and F, is left out, so its count can be short.", "Energies are from the Fermi level, and states are counted down to −12 eV, or −17 for Sn 5s and Ge 4s. A shell may have gaps between its marks, so its centre is a mean and needn't be a level. Weight in a distant band can pull a mark far out, and the centre too.", "Densities of states are of both spins, and are converged to about 5%, except beside narrow peaks and in dips. Those at the Fermi level are averaged over about 0.1 eV, so beside a steep edge they take in its tail.", "The rest of the states lies in shells that aren't named, such as most elements' outer s, or in no orbital, as between the atoms. Most metals' empty p shells aren't projected on, so their neighbours' counts and shares take in part of that weight.", "These states are calculated without spin–orbit coupling, which would split Hf 5d and Sn 5p."], "values": {"filled_shells": {"Hf 5d": {"electrons_per_atom": 2.8, "centre_eV": -3.52, "lower_mark_eV": -7.4, "upper_mark_eV": -0.6}, "Sn 5s": {"electrons_per_atom": 1.3, "centre_eV": -8.22, "lower_mark_eV": -11.0, "upper_mark_eV": -4.0}, "Sn 5p": {"electrons_per_atom": 2.7, "centre_eV": -3.92, "lower_mark_eV": -8.3, "upper_mark_eV": -1.5}, "Ge 4s": {"electrons_per_atom": 1.4, "centre_eV": -9.19, "lower_mark_eV": -11.1, "upper_mark_eV": -5.4}, "Ge 4p": {"electrons_per_atom": 2.8, "centre_eV": -3.43, "lower_mark_eV": -6.7, "upper_mark_eV": -1.2}, "N 2p": {"electrons_per_atom": 4.0, "centre_eV": -6.11, "lower_mark_eV": -7.3, "upper_mark_eV": -4.7}}, "states_at_the_fermi_level_per_eV_per_atom": 0.36, "mean_states_per_eV_per_atom_in_ranges_from_the_fermi_level": {"−1.5 to 0 eV": 0.32, "−0.3 to 0 eV": 0.35, "0 to 0.3 eV": 0.4, "0 to 1.5 eV": 0.52}, "shares_at_the_fermi_level_percent": {"Hf 5d": 72, "Ge 4p": 9, "Sn 5p": 6, "N 2p": 6, "Sn 5s": 1, "Ge 4s": 1, "the rest": 5}, "states_at_the_fermi_level_per_eV_per_atom_of_its_element": {"Hf 5d": 0.52, "Sn 5s": 0.036, "Sn 5p": 0.19, "Ge 4s": 0.024, "Ge 4p": 0.27, "N 2p": 0.083}}, "structure": {"cell": {"a": 3.249, "c": 13.904}, "sites": [["Hf", "2g", 0, 0, 0.3498], ["Hf", "2h", "1/3", "2/3", 0.1704], ["Sn", "1a", 0, 0, 0], ["Ge", "1d", "1/3", "2/3", 0.5], ["N", "2i", "2/3", "1/3", 0.261]], "relaxed_in": "r²SCAN", "starting_structure": "a calculated one from the Open Quantum Materials Database"}, "ground_state": {"method": "r²SCAN", "program": "our DFT code", "energy_above_hull_meV_per_atom": 127, "magnetic_order": "none"}, "notes_on_the_results": {"notes": ["Within 1.5 eV of the Fermi level the density of states, per eV and atom and averaged over about 0.1 eV, is highest (0.78) at the upper end of that range. Within 1.5 eV of the Fermi level it is lowest (0.24) at the lower end of that range."]}, "run_times": {"this_property": ["Our DFT code, r²SCAN single point with density of states (8 atoms, 507 k-points, 2,645-point k-mesh for the density of states): 70 s on 4 vCPUs (AMD EPYC)."]}}